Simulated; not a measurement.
{"formula": "Y2AsSe", "space_group": "R-3m", "property": "optical response and colour of a metal", "method": {"name": "r²SCAN", "program": "dft", "known_error": "In our tests on 21 metals, its reflectance near 633 nm missed the measured one by 4 percentage points in the median, but by 19 to 28 in copper, TiN and AuAl₂, and in an earlier test by 38 in VN."}, "notes": ["The spectrum is that of independent particles, without local fields or spin–orbit coupling. The free electrons' damping isn't calculated, but taken as 0.1 eV. The transitions between bands are smeared by 0.1 eV, and their lifetimes, which would smooth peaks and dips, are left out.", "A reflectance is a flat surface's at normal incidence, and the colour is that of its mirror reflection in daylight. They and ε are means over polarisations. The film is free-standing and has that mean ε, and the sunlight is AM1.5G. The sphere is far smaller than the wavelength, and a value for a range is a mean over photon energy. The dip is the lowest clear local minimum from 390 to 750 nm, and its place is only rough.", "The lowest plasmon is taken as the first energy at which ε₁ rises through zero with an ε₂ under 2, or under 5 if that zero is sharp. The strongest peak of energy loss can lie far higher."], "structure": {"cell": {"a": 4.094, "c": 20.141}, "sites": [["Y", "6c", 0, 0, 0.2543], ["As", "3a", 0, 0, 0], ["Se", "3b", 0, 0, 0.5]], "relaxed_in": "r²SCAN", "starting_structure": "a calculated one from the Alexandria database"}, "values": {"unscreened_plasma_energy_of_free_electrons_eV": 4.83, "least_unscreened_plasma_energy_over_polarisations_eV": 4.52, "polarisation_of_plasmon_and_onset": "none, as they are those of the mean ε", "lowest_plasmon_eV": 1.7, "interband_onset_eV": null, "width_of_clear_window_above_plasmon_eV": 0.4, "reflectance_percent": {"450 nm": 26, "550 nm": 19, "633 nm": 8, "650 nm": 6}, "permittivity_at_633_nm": {"ε1": 2.9, "ε2": 0.97}, "dip_in_reflectance": {"wavelength_nm": 680, "reflectance_percent": 4}, "interband_ε2": {"0.5 eV": 1.1, "0.75 eV": 6.3, "1 eV": 2.4, "1.25 eV": 1.2, "1.5 eV": 0.72, "2 eV": 0.68, "3 eV": 6.0, "5 eV": 8.1}, "colour_CIELAB": {"L*": 49, "a*": -9, "b*": -15, "C*": 17}, "sunlight_absorbed_by_an_opaque_piece_percent": 53, "daylight_through_a_10_nm_film_percent": 77, "width_of_hyperbolic_range_eV": 0.0, "absorption_of_a_small_sphere_in_water_um2_per_um3": {"400 to 700 nm": 7.8, "700 to 1350 nm": 28}, "mean_interband_ε2_from_800_to_2500_nm": 2.6}, "ground_state": {"method": "r²SCAN", "program": "dft", "energy_above_hull_meV_per_atom": 0, "magnetic_order": "none"}, "notes_on_the_results": {"notes": ["The free electrons' plasma energy is 4.83 eV (5.0 across c and 4.5 along c). With the transitions between bands, the lowest plasmon lies at 1.70 eV, where the mean ε₁ rises through zero and ε₂, with the free electrons' part, is 1.1. By axis, the lowest plasmons are: 1.71 eV across c and 1.69 eV along c.", "Up to 8 eV, the mean ε₂ of the transitions between bands has local peaks of 6.8 at 0.7 eV and 8.8 at 6.2 eV. It is already over 1 at 0.3 eV, the lowest energy that is looked at, so no onset is given. But it falls under 1 higher up. Counting only energies below 5 eV, it stays there longest from 1.32 eV, and that stretch ends at 2.10 eV. It stays under 1 from the plasmon up to 2.10 eV, which is a clear window of 0.40 eV.", "Between 0.5 and 5 eV, a small sphere of it in water absorbs with its most prominent peak at 1.48 eV, where its cross-section for each volume is 121 μm² per μm³ and ε is −3.4 + 1.1i for the polarisation that absorbs most. The sphere's plasmon needs ε₁ near −3.5 and a small ε₂.", "From 6.37 eV to 7.17 eV, ε₁ is negative for one polarisation and positive for another. But to count as hyperbolic it has to be larger in size than ε₂ in both, and no such range is 0.05 eV wide. Within that stretch it comes nearest at 6.68 eV, where ε is −1.3 + 8.0i across c and 1.0 + 6.8i along c."]}, "run_times": {"this_property": ["r²SCAN single point with independent-particle optics (4 atoms, 784 k-points, 65 bands, k·p interpolation between the k-points): 34 s on 4 vCPUs (AMD EPYC)."]}}